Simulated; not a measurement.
{"subject": "Segregation of Al in place of Si to the coincidence interface of tetragonal WSi2(110) with N-terminated TiN(111)", "series": ["Guests in place of Si at the coincidence interface of tetragonal WSi2(110) with N-terminated TiN(111), in which the guest changes", "Al in place of Si at the interfaces of WSi2 (C11b), in which the other material or the faces that meet changes"], "method": "Plane-wave PAW r²SCAN, at a cutoff of 510 eV, with no spin–orbit coupling, zero-point energy or entropy. The periodic cell has 141 sites and one guest for every 0.71 nm² of the interface, 9.0 Å from its images. Its size is fixed, and its second interface, whose atoms are held, is 14.3 Å away across the WSi2. The learned potential PET-MAD proposed forms at the interface from 72 starts. r²SCAN relaxed 7 of those forms, mostly the likeliest to be lowest. The perfect crystal, in a cell of 81 sites, was searched likewise. Throughout, the perfect crystal included, the guest replaces one Si atom. It may prefer another sort of site, which isn't compared here. A guest beside a vacancy wasn't tried, and a large one may lie lower there. Nor was it tried on the sites of the TiN or inside that, where it may lie lower. Relaxations ran to 0.015 eV/Å, looser than the program's default, on 6 k-points with a Gaussian smearing of 0.25 eV. Each energy is a single point on 35 k-points, at a smearing of 0.15 eV, with a search for lower electronic states, extrapolated to no smearing. In those the program solves a few k-points and interpolates to the rest, which isn't its default, and the search's trials take a coarser mesh. The other cells' meshes are about as dense. The other methods are such single points on r²SCAN's lowest structures, scaled to their own volume of WSi2: PBEsol (480 eV, lengths × 0.9988) and RPBE (480 eV, lengths × 1.011). Neighbours are an element's atoms up to 1.25 times as far as its nearest. A segregation energy is a form's energy less that of the guest's lowest form in the perfect crystal, so a negative one means that the interface binds it. The perfect crystal's lowest form was also relaxed in r²SCAN in a cell of 432 sites. That changes its lowest energy by -0.07 eV in r²SCAN, -0.06 eV in PBEsol and -0.06 eV in RPBE, and the segregation energies count from there. Whether the guest would dissolve or precipitate isn't tested.", "known_errors": "In our tests on 6 cases at interfaces, twice the area moved the lowest segregation energy by 0.04 eV on average (8% of the mean size, and at most 0.11 eV), and the change in the work of separation by 0.07 eV on average (8% of the mean size, and at most 0.18 eV). Harder searches on other potentials found a form over 0.05 eV lower, in the bulk or at the interface, in none of 20 random cases, and on the faces in 4 of 20. None of those tests had a compound wire or SiO2. In MoSi2 and WSi2 a defect's energy can converge slowly with the cell's size. So a weak binding's sign may differ at a lower coverage. ", "lab_check": "Too few measurements could be compared to pass or fail our segregation energies at interfaces. Against the only one, a loosely measured enthalpy at Al's interface with Al₂O₃, r²SCAN bound the guest too weakly, by 57% of the measured size.", "clean_interface": {"method": "r²SCAN", "surface_cells_of_wire_and_partner": [4, 9], "angle_between_their_shortest_lattice_vectors_deg": 0.2, "wire_strain_percent": 0, "partner_principal_strains_percent": [1.2, 0.4], "wire_thickness_A": 14.3, "partner_thickness_A": 9.5, "wire_atoms_in_a_full_layer": 12, "wire_atoms_added_at_the_interface": 6, "wires_outer_layers": [{"atoms": 6, "spacing_from_the_partners_first_layer_A": 1.13}, {"atoms": 12, "spacing_from_the_partners_first_layer_A": 3.4}], "pairs_across_the_interface": {"Si-N": {"shortest_A": 1.7, "within_2.18_A": {"pairs_per_nm2": 12.7, "mean_A": 1.81}}, "Si-Ti": {"shortest_A": 2.63, "within_3.25_A": {"pairs_per_nm2": 14.1, "mean_A": 2.88}}, "W-N": {"shortest_A": 2.03, "within_2.8_A": {"pairs_per_nm2": 8.5, "mean_A": 2.15}}, "W-Ti": {"shortest_A": 2.76, "within_3.86_A": {"pairs_per_nm2": 8.5, "mean_A": 2.94}}}, "work_of_separation_J_m2": 3.21, "parted_face": "The faces keep the interface's own arrangement or number of atoms, so they aren't both perfect.", "work_of_adhesion_against_a_perfect_face_J_m2": 2.51, "work_of_parting_one_layer_within_the_wire_J_m2": 4.5, "found_by": "learned potentials' searches over translations and the number of the wire's formula units, with the lowest forms relaxed in r²SCAN. The orientation and termination were chosen, and the interface was kept sharp."}, "in_the_perfect_crystal": [{"form": "in place of Si", "r²SCAN": {"site_without_the_guest": {"neighbours": "9 Si at a mean 2.88 Å and 5 W at a mean 2.61 Å", "Voronoi_volume_A3": 13.4}, "guest_to_neighbours_A": {"Si": [2.57, 2.61, 2.61, 2.61, 2.61, 3.19, 3.19, 3.19, 3.19], "W": [2.63, 2.66, 2.66, 2.66, 2.66]}, "guest_Voronoi_volume_A3": 13.6, "largest_move_of_the_host_A": 0.04, "guest_Bader_charge_e": 2.07, "guest_Hirshfeld_moment_muB": 0.0}, "PBEsol": {"guest_Hirshfeld_moment_muB": 0.0}, "RPBE": {"guest_Hirshfeld_moment_muB": 0.0}}], "at_the_interface": [{"form": "in place of Si, 0.3 Å from the plane, towards the TiN (the tightest site)", "such_places_per_nm2": 1.41, "r²SCAN": {"site_without_the_guest": {"neighbours": "3 N at a mean 1.84 Å and 3 W at a mean 2.76 Å", "Voronoi_volume_A3": 11.8}, "guest_to_neighbours_A": {"N": [1.93, 1.96, 1.99], "W": [2.52, 2.85, 2.98]}, "guest_Voronoi_volume_A3": 12.9, "largest_move_of_the_host_A": 0.13, "guest_Bader_charge_e": 2.28, "guest_Hirshfeld_moment_muB": 0.0, "segregation_energy_eV": -0.66}, "PBEsol": {"guest_Hirshfeld_moment_muB": 0.0}, "RPBE": {"guest_Hirshfeld_moment_muB": 0.0}}, {"form": "in place of Si, 0.3 Å from the plane, towards the TiN", "such_places_per_nm2": 1.41, "r²SCAN": {"site_without_the_guest": {"neighbours": "3 N at a mean 1.84 Å", "Voronoi_volume_A3": 12.4}, "guest_to_neighbours_A": {"N": [1.92, 1.98, 2.01], "W": [2.6, 3.04]}, "guest_Voronoi_volume_A3": 13.7, "largest_move_of_the_host_A": 0.15, "guest_Bader_charge_e": 2.22, "guest_Hirshfeld_moment_muB": 0.0, "segregation_energy_eV": -0.66}}, {"form": "in place of Si, 0.2 Å from the plane, towards the TiN", "such_places_per_nm2": 1.41, "r²SCAN": {"site_without_the_guest": {"neighbours": "2 N at a mean 1.77 Å", "Voronoi_volume_A3": 13.5}, "guest_off_that_site_A": 0.5, "guest_to_neighbours_A": {"N": [1.91, 1.95, 2.14], "W": [2.57, 2.95]}, "guest_Voronoi_volume_A3": 13.5, "largest_move_of_the_host_A": 0.19, "guest_Bader_charge_e": 2.23, "guest_Hirshfeld_moment_muB": 0.0, "segregation_energy_eV": -0.53}}, {"form": "in place of Si, 2.1 Å from the plane", "such_places_per_nm2": 1.41, "r²SCAN": {"site_without_the_guest": {"neighbours": "4 W at a mean 2.59 Å, 9 Si at a mean 2.92 Å and 1 N at a mean 3.20 Å", "Voronoi_volume_A3": 14.8}, "guest_to_neighbours_A": {"Si": [2.61, 2.62, 2.62, 2.77, 2.95, 2.95, 3.03], "W": [2.65, 2.67, 2.67, 2.86], "N": [2.91]}, "guest_Voronoi_volume_A3": 15.2, "largest_move_of_the_host_A": 0.08, "guest_Bader_charge_e": 2.05, "guest_Hirshfeld_moment_muB": 0.0, "segregation_energy_eV": -0.31}}, {"form": "in place of Si, 0.2 Å from the plane, towards the TiN", "such_places_per_nm2": 1.41, "r²SCAN": {"site_without_the_guest": {"neighbours": "1 N at a mean 1.70 Å", "Voronoi_volume_A3": 16.1}, "guest_off_that_site_A": 1.35, "guest_to_neighbours_A": {"N": [1.88, 2.03, 2.09]}, "guest_Voronoi_volume_A3": 13.6, "largest_move_of_the_host_A": 0.22, "guest_Bader_charge_e": 2.06, "guest_Hirshfeld_moment_muB": 0.0, "segregation_energy_eV": -0.24}}, {"form": "in place of Si, 2.1 Å from the plane", "such_places_per_nm2": 1.41, "r²SCAN": {"site_without_the_guest": {"neighbours": "5 Si at a mean 2.68 Å and 4 W at a mean 2.62 Å", "Voronoi_volume_A3": 16.0}, "guest_to_neighbours_A": {"Si": [2.54, 2.62, 2.62, 2.7, 2.93], "W": [2.65, 2.68, 2.71, 2.77]}, "guest_Voronoi_volume_A3": 16.5, "largest_move_of_the_host_A": 0.07, "guest_Bader_charge_e": 1.93, "guest_Hirshfeld_moment_muB": 0.0, "segregation_energy_eV": -0.08}}, {"form": "in place of Si, 2.0 Å from the plane (the roomiest site)", "such_places_per_nm2": 1.41, "r²SCAN": {"site_without_the_guest": {"neighbours": "4 Si at a mean 2.58 Å and 4 W at a mean 2.62 Å", "Voronoi_volume_A3": 16.8}, "guest_to_neighbours_A": {"Si": [2.54, 2.56, 2.57, 2.77], "W": [2.62, 2.69, 2.71, 2.86]}, "guest_Voronoi_volume_A3": 17.6, "largest_move_of_the_host_A": 0.07, "guest_Bader_charge_e": 1.95, "guest_Hirshfeld_moment_muB": 0.0, "segregation_energy_eV": -0.05}}], "lowest_form": {"segregation_energy_eV": {"r²SCAN": -0.66, "PBEsol": -0.66, "RPBE": -0.62}, "agreement": "The methods agree on the sign. In r²SCAN, PBEsol and RPBE the interface binds the guest. They span 0.04 eV, or 6% of the largest."}, "cohesion": {"method": "The cell is parted between its two materials by 13 Å of vacuum, with a dipole correction, and relaxed. The change in the work of separation is the guest's energy on the faces less that in its lowest form at the interface (Rice and Wang's measure), so a positive one strengthens it and a negative one embrittles it. This is ideal brittle parting, with no plasticity, and it matters only as far as the guest gathers there. r²SCAN relaxed 6 of the potential's forms on the faces. The two materials stay joined at the cell's second interface.", "lab_check": "This sort missed its lab check, of the sign of a guest's effect on adhesion. With the guest in the lowest form that counted on either face, r²SCAN (in some cases r²SCAN+rVV10) had the right sign in 12 of 13 cases where it lowers a measured adhesion, and in 6 of 11 where it raises one (3 of 11 before we found values on oxides' faces unsound, and stopped counting them). With the guest kept on the wire's face those were 9 of 13 and 9 of 11. Most of the measurements are loose, and a bare face can be far more reactive than a real one.", "doubts": ["Some of these results are doubtful; see the notes after them."], "with_the_guest_on_the_face_of_the_wire": {"form": "in place of Si, 2.2 Å beneath the outermost plane of the face of WSi2", "r²SCAN": {"site_without_the_guest": {"neighbours": "6 Si at a mean 2.76 Å and 4 W at a mean 2.62 Å", "Voronoi_volume_A3": 16.2}, "guest_off_that_site_A": 0.34, "guest_to_neighbours_A": {"Si": [2.56, 2.57, 2.66, 2.77, 2.89, 2.91], "W": [2.66, 2.7, 2.72, 3.01]}, "guest_Voronoi_volume_A3": 17.3, "largest_move_of_the_host_A": 0.08, "guest_Bader_charge_e": 1.99, "guest_Hirshfeld_moment_muB": 0.0, "change_in_work_function_eV": 0.03, "segregation_energy_eV": -0.27}, "PBEsol": {"guest_Hirshfeld_moment_muB": 0.0}, "RPBE": {"guest_Hirshfeld_moment_muB": 0.0}, "change_in_work_of_separation_eV_per_guest": {"r²SCAN": 0.39, "PBEsol": 0.36, "RPBE": 0.37}}, "with_the_guest_on_the_face_of_the_other_material": {"form": "0.9 Å beyond the outermost plane of the face of TiN, with one Si site left empty on the other face", "r²SCAN": {"site_without_the_guest": {"neighbours": "3 W at a mean 2.50 Å"}, "guest_to_neighbours_A": {"N": [1.83, 1.84, 1.84]}, "largest_move_of_the_host_A": 0.27, "guest_Bader_charge_e": 2.26, "guest_Hirshfeld_moment_muB": 0.16, "change_in_work_function_eV": -1.82}, "PBEsol": {"guest_Hirshfeld_moment_muB": 0.0}, "RPBE": {"guest_Hirshfeld_moment_muB": 0.11}}, "notes_on_the_results": {"doubts": ["In r²SCAN, on the faces, the final single point has forces of up to 0.30 eV/Å, so the form may lie somewhat lower.", "So its faces are metastable, and the value of a guest that disturbs them is unsure by up to about 0.8 eV."]}}, "structure": {"about": "The lowest form at the interface, relaxed in r²SCAN, in Å, from the guest outwards. The interface is normal to z.", "cell": [[9.029, 0.0, 0.0], [4.46, 7.851, 0.0], [0.211, 0.855, 23.809]], "atoms": "Al 0.00 0.00 0.00; N -0.19 1.73 0.84; N -1.39 -0.94 1.01; N 1.47 -0.81 1.07; W 0.18 -0.71 -2.42; Ti -1.53 0.75 2.25; Ti 1.58 0.76 2.23; W -1.12 -2.62 -0.21; Ti 0.07 -1.82 2.30; W 1.58 -2.53 -0.09; Si 0.18 1.86 -2.37; Si -1.65 2.60 0.08; Si -2.08 0.61 -2.37; N 0.03 -0.03 3.46; Si 2.46 0.63 -2.41; N -2.90 1.77 1.09; Si 2.16 2.85 -0.04; N 2.93 1.79 1.10; Si -2.16 -1.92 -2.37; N 0.10 -3.57 1.11; Si 2.48 -2.01 -2.38; Ti -2.94 -1.85 2.04; Si 0.27 -3.41 -2.26; Ti 0.00 3.46 2.24; Ti 3.00 -1.83 2.19; W -2.05 3.19 -2.36; N -3.00 -0.06 3.37; N 1.50 2.56 3.42; N -1.48 2.55 3.45; N 3.04 -0.04 3.39; N -1.48 -2.64 3.45; N 1.58 -2.66 3.48; W 2.43 3.19 -2.40; N -2.82 -3.62 0.99; N -4.49 -0.94 1.12; Si 1.31 -0.06 -4.64; Si -0.92 -1.36 -4.61; W -0.95 1.26 -4.67; Ti -1.49 -0.93 4.62; Ti 0.04 1.69 4.67; Ti 1.52 -0.92 4.67; W -4.35 -0.68 -2.58; Ti 4.58 0.91 2.04; Ti 3.10 3.46 2.34; Si -5.14 -1.22 -0.43; Si 1.30 2.57 -4.64; W 1.33 -2.68 -4.64; Si 4.68 1.86 -2.35; Si -3.18 -0.03 -4.71; Ti -2.99 1.71 4.65; Ti 3.01 1.71 4.66; Ti 0.09 -3.56 4.68; Si -4.28 -3.34 -2.37; W 3.56 1.28 -4.68; Si 3.58 -1.36 -4.68; N -1.49 0.81 5.85; N 0.04 -1.80 5.87; N 1.53 0.81 5.90; Si -0.91 -3.97 -4.63; N -4.45 -2.67 3.39; W -3.17 -2.68 -4.66; N 4.55 2.52 3.45; Ti -4.46 -0.93 4.56; Ti -2.97 -3.54 4.65; N 0.01 3.44 5.87; N -2.99 -1.79 5.85; N 3.06 -1.80 5.86; W 0.19 -0.71 -6.92; Ti 0.05 -0.04 7.10; N -6.01 -3.69 1.05; Si 0.17 1.91 -6.92; Ti 5.95 3.47 2.25; Si -2.06 0.62 -6.93; Si 2.45 0.61 -6.92; N 3.01 3.44 5.86; N 4.54 0.80 5.83; Si -2.06 -2.02 -6.92; Si 2.45 -2.02 -6.92; Si 0.22 -3.31 -6.91; Ti 1.51 2.53 7.09; Ti -1.46 -2.68 7.05; Ti 3.01 -0.04 7.07; Ti -2.98 -0.08 7.08; Ti -1.48 2.55 7.18; Ti 1.56 -2.66 7.22; Si 5.82 2.57 -4.61; W -2.09 3.23 -6.92; W 2.42 3.23 -6.93; Si -5.43 -3.98 -4.62; W -4.32 -0.70 -6.94; N 0.01 1.71 8.17; N 1.56 -0.95 8.15; Ti -5.96 -3.55 4.67; N -1.48 -0.94 8.24; Si 4.69 1.92 -6.92; Si -4.29 -3.31 -6.92; Ti -4.45 -2.67 7.10; N -3.00 1.56 8.13; Ti 4.50 2.55 7.14; N -0.06 -3.49 8.13; N 3.07 1.70 8.16; N 6.04 3.43 5.91; Si 1.30 -0.05 -9.18; W -0.95 1.27 -9.18; Si -0.94 -1.35 -9.19; N -4.46 -0.92 8.30; N -2.94 -3.53 8.31; W 1.33 -2.66 -9.17; Si 1.31 2.59 -9.21; Si -3.21 -0.06 -9.20; W 3.56 1.27 -9.17; Si -0.76 -0.51 9.91; Si 3.60 -1.35 -9.21; Si -0.93 -3.97 -9.20; W -3.18 -2.66 -9.20; Si -2.97 1.01 9.87; Si -0.53 -3.18 9.86; W -2.96 -1.78 9.79; W -0.67 2.09 10.19; Si 1.53 0.83 10.32; W 1.54 -1.71 10.20; Si 1.50 3.48 9.96; N -5.87 -3.50 8.19; Si 3.82 -0.51 9.95; W 3.72 2.10 10.16; Si 5.83 2.59 -9.18; Si -5.43 -3.97 -9.17; W 0.17 -0.70 -11.39; Si 0.17 1.94 -11.45; Si -2.07 0.59 -11.46; Si 2.45 0.62 -11.41; Si -5.34 -3.17 9.93; Si 2.46 -2.01 -11.45; Si 0.19 -3.29 -11.46; Si -2.09 -2.02 -11.59; W -2.08 3.24 -11.40; W 2.41 3.24 -11.47; W -4.33 -0.70 -11.47; Si 6.00 3.43 10.36; Si 4.67 1.92 -11.39; Si -4.28 -3.30 -11.53"}, "run_times": ["relaxations with the learned potential PET-MAD, which propose the guest's sites, 3 runs (81 to 141 atoms): 35 to 464 s each on 16 vCPUs (AMD EPYC, Intel Xeon).", "r²SCAN relaxation, 22 runs (81 to 141 atoms): 41 to 1,745 s each on 8 vCPUs (AMD EPYC, AMD EPYC 9755, Intel Xeon).", "r²SCAN single point, with a search for lower electronic states, in the DFT code, 4 runs (81 atoms): 146 to 464 s each on 8 vCPUs (AMD EPYC, Intel Xeon).", "PBEsol stresses of the perfect crystal, for its lattice, in the DFT code (3 atoms): 22 s on 16 vCPUs (AMD EPYC).", "PBEsol single point, with a search for lower electronic states, in the DFT code, 4 runs (81 atoms): 87 to 263 s each on 8 vCPUs (AMD EPYC, Intel Xeon).", "RPBE stresses of the perfect crystal, for its lattice, in the DFT code (3 atoms): 25 s on 16 vCPUs (AMD EPYC).", "RPBE single point, with a search for lower electronic states, in the DFT code, 4 runs (81 atoms): 88 to 451 s each on 8 vCPUs (AMD EPYC, Intel Xeon).", "r²SCAN single point, with a search for lower electronic states, in the DFT code, 8 runs (141 atoms): 457 to 1,347 s each on 16 vCPUs (AMD EPYC, AMD EPYC 9755, Intel Xeon).", "PBEsol single point, with a search for lower electronic states, in the DFT code (141 atoms): 375 s on 16 vCPUs (AMD EPYC).", "PBEsol single point, with a search for lower electronic states, in the DFT code, 2 runs (141 atoms): 27 to 34 s each on one H200.", "RPBE single point, with a search for lower electronic states, in the DFT code (141 atoms): 262 s on 16 vCPUs (AMD EPYC).", "RPBE single point, with a search for lower electronic states, in the DFT code, 2 runs (141 atoms): 31 to 38 s each on one H200.", "r²SCAN single point, with a search for lower electronic states, in the DFT code (141 atoms): 55 s on one H200.", "r²SCAN single point, with a search for lower electronic states, in the DFT code, 4 runs (141 to 432 atoms): 51 to 123 s each on one H100.", "PBEsol single point, with a search for lower electronic states, in the DFT code, 4 runs (141 to 432 atoms): 21 to 47 s each on one H100.", "RPBE single point, with a search for lower electronic states, in the DFT code, 4 runs (141 to 432 atoms): 24 to 49 s each on one H100.", "r²SCAN relaxation (432 atoms): 23 s on one H100."]}